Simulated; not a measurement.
{"formula": "Sc5Co2Ag", "space_group": "I4/mcm", "property": "magnetic ground state among collinear orders", "method": {"name": "r²SCAN", "program": "dft", "known_error": "On metals of V to Ni other than oxides and halides in our tests, it told rightly whether a magnet has a net moment or is an antiferromagnet in 82 of 96, made strong magnets' net moments 14% too large on average, and gave moments to 13 of 22 that have no magnetic order. Its competing phases and elements may have used any of our builds. Put on one zero, their energies agreed within 0.13 meV per atom in nine of ten, but about one magnetic run in fifty ended in another state."}, "notes": ["The moments are spins alone, and a site's is that within a sphere whose radius is about 0.4 of its atom's shortest bond.", "A label such as Sc1 counts that element's sites, in the structure's order.", "Moments that are too large can reverse the polarisation's sign, as they do in iron.", "r²SCAN puts the magnetic metals Cr, Fe and Co too low in energy beside many of their compounds, so one that has been made can seem unstable, most of all where that element is among its competing phases.", "In our tests r²SCAN made most magnetic metals' net moments too large, a few by over half. A weak moment can be several times too large, and even a large one may not be real."], "caution": "Some of these results are doubtful; see the notes after them.", "values": {"magnetic_order": "ferrimagnetic", "kind_of_order_is_decided_in_this_method": false, "net_moment_μB_per_formula_unit": 0.27, "magnetisation_T": 0.021, "site_moments_μB": {"Sc1": -0.12, "Sc2": -0.1, "Co": 0.66}, "spin_polarisation_at_fermi_level_percent": -7, "list_of_orders": [{"order": "parallel spins on Co", "energy_meV_per_magnetic_atom": 0}, {"order": "spins opposed in none of the Co–Co pairs at 2.80 Å, all at 3.92 Å and none at 6.28 Å", "energy_meV_per_magnetic_atom": 3.9}, {"order": "spins opposed in none of the Co–Co pairs at 2.80 Å, half at 3.92 Å and none at 6.28 Å", "energy_meV_per_magnetic_atom": 6.3}, {"order": "spins opposed in none of the Co–Co pairs at 2.80 Å, all at 3.92 Å and all at 6.28 Å (0.4 μB on Co)", "energy_meV_per_magnetic_atom": 11.4}, {"order": "spins opposed in all of the Co–Co pairs at 2.80 Å, half at 3.92 Å and half at 6.28 Å (0.2 μB on only half of the Co)", "energy_meV_per_magnetic_atom": 11.9}]}, "structure": {"cell": {"a": 7.16, "c": 11.924}, "sites": [["Sc", "4c", 0, 0, 0], ["Sc", "16l", 0.1562, 0.6562, 0.1359], ["Co", "8h", 0.3617, 0.8617, 0], ["Ag", "4a", 0, 0, 0.25]], "relaxed_in": "r²SCAN", "starting_structure": "a calculated one from the Alexandria database"}, "ground_state": {"method": "r²SCAN", "program": "dft", "energy_above_hull_meV_per_atom": 59}, "notes_on_the_results": {"notes": ["By their coarse meshes of k-points, the list's energies can be several meV off.", "The polarisation is averaged over about 0.1 eV, and is negative since it favours the minority spin.", "The magnetic order is undecided, since the lowest states are too close to rank with confidence. The values are for one of them. The sites' moments are largely cancelled by an opposed spin that is spread over the other atoms and between them.", "This is the lowest state found from 11 collinear starts. The list's distances and energies, per Co, are from rougher runs with fewer k-points, on the structure relaxed from parallel spins. With the full k-points, and relaxed only where that promised a gain, the best other state whose large spins aren't parallel lies 3.4 meV per Co higher. The list leaves out further states, from +12.0 up."]}}